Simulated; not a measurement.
{"formula": "Mg2Pd3In3", "space_group": "P6_3/mcm", "property": "electric field gradients and quadrupole couplings", "method": {"name": "r²SCAN", "program": "our DFT code", "known_error": "In our tests on 74 crystals, 83 quadrupole couplings of various elements lay typically 10% from the measured ones, and within 25% four times in five, though small ones can be far off."}, "notes": ["The gradients are for atoms at rest. Vzz is the tensor's principal value of largest size. A coupling is the size of eQVzz/h, for the isotope's tabulated quadrupole moment Q (Stone, IAEA, INDC(NDS)-0833, 2021).", "Spin–orbit coupling is left out, which can move the gradients at and beside In. In our tests it moved some heavy elements' by next to nothing, and Bi's in Bi₂Se₃ by over half.", "The gradient at Pd is what is left of large parts that cancel. In our repeats of gradients over 0.3 × 10²¹ V/m² that passed our other checks, our DFT code's and VASP's sizes differed by over a quarter at 3 of 36 sites of Pd and 12 of 55 of Pt."], "caution": "Some of these results are doubtful; see the notes after them.", "structure": {"cell": {"a": 7.765, "c": 5.681}, "sites": [["Mg", "4d", "1/3", "2/3", 0], ["Pd", "6g", 0.3978, 0, 0.25], ["In", "6g", 0.7499, 0, 0.25]], "relaxed_in": "r²SCAN", "starting_structure": "a calculated one from the Alexandria database"}, "values": {"sites": {"Mg": {"Vzz_1e21_V_per_m2": -0.46, "asymmetry": 0.0, "isotope": "25Mg", "quadrupole_coupling_size_MHz": 2.23, "highest_NQR_line_MHz": 0.67}, "Pd": {"Vzz_1e21_V_per_m2": -5.25, "asymmetry": 0.88, "isotope": "105Pd", "quadrupole_coupling_size_MHz": 83.8, "highest_NQR_line_MHz": 22.6}, "In": {"Vzz_1e21_V_per_m2": 13.6, "asymmetry": 0.81, "Vzz_axis": "along c", "isotope": "115In", "quadrupole_coupling_size_MHz": 254, "highest_NQR_line_MHz": 40.1}}}, "ground_state": {"method": "r²SCAN", "program": "our DFT code", "energy_above_hull_meV_per_atom": 40, "magnetic_order": "none"}, "notes_on_the_results": {"notes": ["By Löwdin's projections, In's p orbital along the axis of Vzz holds 0.64 electrons, and the two across it 0.84 each on average. These counts move charge from anions to cations, so they compare only between sites with like neighbours, and to about 0.03 electron. In our tests such counts followed large changes of a gradient, but not always those of about 10%.", "At Mg and Pd, a coarser mesh of k-points may change the gradient by up to a quarter, or by 0.04 × 10²¹ V/m² where it is small.", "Where the asymmetry is near 1, Vzz's sign and axis say little."]}, "run_times": {"this_property": ["Our DFT code, r²SCAN single point with electric field gradients (16 atoms, 704 k-points): 16 s on 16 vCPUs (Intel Xeon).", "Our DFT code, r²SCAN single point with electric field gradients (16 atoms, 441 k-points): 26 s on 4 vCPUs (Intel Xeon).", "Our DFT code, r²SCAN single point (16 atoms, 441 k-points): 59 s on 4 vCPUs (Intel Xeon).", "Together these used 9.9 vCPU-minutes."]}}